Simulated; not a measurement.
{"material": "amorphous Al₇₃Nb₂₇ oxide", "nominal_atomic_percent": {"Al": 26.35, "Nb": 9.75, "O": 63.9}, "how_its_cells_were_made": "The learned potential PET-MAD-S 1.6 cooled 6 melts of about 100 atoms (starting temperature 3200 to 3800 K) at 70 to 85 K/ps, with its pressure corrected to DFT's, to 45% of their starting temperature, and then to 300 K in a few ps. VASP, in r²SCAN+rVV10 without spin, then relaxed each glass's atoms and volume at 0 K. Springs kept the hot anions from pairing. So fast a quench leaves more disorder than a real glass has, and the composition may really crystallise or unmix.", "cells": 6, "density": {"method": "The volume that VASP's r²SCAN+rVV10 gave after the learned potential's quench.", "known_error": "It was 4% from the measured density (root mean square) in 45 oxide glasses and dense films.", "g_per_cm3": 3.79}, "thermal_conductivity": {"method": "Calculated by the harmonic theory of Allen and Feldman, in r²SCAN+rVV10 without spin, by our plane-wave PAW DFT code. That relaxed each cell's atoms again at its volume, to 0.003 eV/Å, and found its force constants by perturbation theory, at 500 eV and Γ. They were interpolated to 4×4×4 wavevectors, with the long-ranged forces of the Born charges. A mode's diffusivity sums its couplings to the others by the heat flux, and we gave that sum's delta function a Gaussian's standard deviation of 1.4 to 1.5 meV, which is four spacings of the lower half of the modes. The modes have Bose–Einstein statistics, and the structure is frozen at every temperature. Anharmonicity, the long free paths of sound waves, any electrons' heat and a film's interfaces are left out.", "known_error": "It usually reads low, and it failed its check on films. For about 55 bulk oxide glasses at room temperature, it gave a median 0.8 of the measured value, and 0.65 to 1.1 for eight in ten. About a quarter of those were measured as diffusivities, which we multiplied by our own heat capacities. For 19 oxide and nitride films the median was 0.8 too, but that range was 0.5 to 1.6, and it predicted the changes between one laboratory's films no better than assuming none. In–Zn and In–Ga–Zn oxides read 0.45 to 0.75, and no oxide of Hf or Zr could be checked. Other temperatures are nearly unchecked, and the cold values can be much lower still, as Si₃N₄'s was at 100 K.", "numerical_tests": "In tests on three to fourteen oxide cells each, other k-points, a higher cutoff or HSE06 moved the value at 300 K by under 2%. Twice the atoms moved Al₂O₃'s by 2%, and SiO₂'s by −1 ± 8%. VASP's force constants, with our own sum, agreed within 3% in two cells.", "cautions": ["Some of these results are doubtful; see the notes after them."], "at_300_k_w_per_m_k": 1.14, "its_standard_error_over_the_cells": 0.03, "by_cell_at_300_k_w_per_m_k": {"1": 1.06, "2": 1.17, "3": 1.27, "4": 1.09, "5": 1.07, "6": 1.2}, "thermal_diffusivity_at_300_k_mm2_per_s": 0.472, "by_temperature_w_per_m_k": {"100 K": 0.465, "150 K": 0.71, "200 K": 0.898, "250 K": 1.04, "300 K": 1.14, "400 K": 1.27, "500 K": 1.35, "600 K": 1.4}, "notes_on_the_results": {"cautions": ["In cell 6, some interpolated modes away from Γ are imaginary, and are left out."]}}, "minimum_thermal_conductivity": {"method": "Cahill and Pohl's formula, for comparison, with the speeds of sound from Voigt's averages of VASP's r²SCAN+rVV10 elastic constants. For those a learned potential proposed how the ions follow a strain.", "known_error": "For about 75 oxides and nitrides, the value at 300 K was a median 1.0 times the measured one, and 0.7 to 1.6 for eight in ten. Such cells' Young's moduli average about a fifth under the measured ones, so the speeds are probably a tenth low.", "longitudinal_and_transverse_speeds_km_per_s": [6.79, 3.76], "at_300_k_w_per_m_k": 1.3, "at_high_temperature_w_per_m_k": 1.6}, "thermodynamics": {"method": "Our harmonic sums over the same r²SCAN+rVV10 modes of our DFT code, at constant volume.", "known_error": "They weren't checked against measurements. They leave out anharmonicity, expansion, the glass transition and the configurational entropy.", "heat_capacity_j_per_g_k": {"100 K": 0.203, "150 K": 0.343, "200 K": 0.463, "250 K": 0.56, "300 K": 0.636, "400 K": 0.739, "500 K": 0.801, "600 K": 0.84}, "vibrational_entropy_at_300_k_j_per_k_and_mole_of_atoms": 14.8, "zero_point_energy_mev_per_atom": 85.2}, "vibrations": {"method": "Our sums over the same harmonic r²SCAN+rVV10 modes and Allen–Feldman diffusivities of our DFT code, with the cells pooled. A participation ratio is 1 where all atoms share a mode's energy equally.", "known_error": "They weren't checked against measurements. In four cells of various glasses, VASP's wavenumbers agreed within about 5 cm⁻¹ (root mean square). So small a cell describes the lowest band poorly, and overstates a localised mode's participation ratio.", "columns": ["per cent of the modes", "their mean diffusivity in mm²/s", "per cent of the conductivity at 300 K", "their mean participation ratio at Γ", "per cent of the infrared intensity at Γ, by the Born charges of every cell"], "by_wavenumber_per_cm": {"0 to 100": [4.0, 0.924, 11.4, 0.25, 0.5], "100 to 200": [12.2, 0.588, 21.5, 0.38, 2.5], "200 to 300": [15.5, 0.521, 22.7, 0.48, 7.9], "300 to 400": [14.4, 0.459, 16.7, 0.47, 11.9], "400 to 500": [12.8, 0.395, 11.0, 0.43, 13.1], "500 to 600": [11.8, 0.351, 7.6, 0.38, 18.4], "600 to 700": [9.8, 0.29, 4.3, 0.32, 18.3], "700 to 800": [8.4, 0.257, 2.5, 0.26, 14.8], "800 to 900": [6.7, 0.266, 1.7, 0.21, 8.4], "900 to 1000": [3.7, 0.235, 0.6, 0.13, 3.4], "1000 to 1100": [0.6, 0.079, 0.0, 0.04, 0.8]}}, "dielectric_response": {"method": "Perturbation theory in r²SCAN+rVV10 by our DFT code, on a shifted 2×2×2 mesh, with the ions' part from the harmonic modes at Γ. One soft mode can dominate that part in a cell, so these are medians over every cell.", "known_error": "These weren't themselves checked against measurements. In 356 oxide cells both constants were a median 2% above those of a method in VASP, whose static constant erred by about 25% against measured oxides. That one was 1.6 to 1.8 times too high for five of nine films with much La or Zr, and only 0.4 to 0.6 of the four highest measured constants, those of Nb₂O₅, SrTa₂O₆, LaLuO₃ and a bismuth borate.", "electronic_dielectric_constant": 3.49, "static_dielectric_constant": 12.7, "mean_born_charges_e": {"Al": 3.0, "Nb": 5.2, "O": -2.04}}, "run_times": ["r²SCAN+rVV10 relaxation, perturbation theory with a field and Allen–Feldman sums in our DFT code, 6 runs (99 to 100 atoms): 325 to 448 s each on 16 vCPUs (AMD EPYC)."]}